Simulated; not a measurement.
{"formula": "Mg3CdTe4", "space_group": "P-4m2", "property": "lattice thermal conductivity", "of": {"temperature_K": 600}, "method": {"name": "the phonons' Boltzmann equation with three-phonon, four-phonon and isotope scattering, and wave-like tunnelling between branches, on forces from r²SCAN+rVV10", "program": "The DFT code, phono3py 4.13 and FourPhonon 1.3, with our own scripts for the force constants", "known_error": "In our tests near 300 K, some in PBEsol, crystals that were too anharmonic for this method or had imaginary modes came out at 0.3 to 4 times the measured value."}, "notes": ["Mg and Cd are ordered here on sites with like surroundings, over which a real sample may mix them at random. The conductivity is the ordered model's. Scattering by disorder is left out, so the disordered alloy's may be several times lower, above all where it mixes unlike masses.", "Wavevectors q are in the reciprocal axes of the conventional cell.", "The values leave out spin–orbit coupling.", "The remaining notes are on the crystal's structure and ground state.", "The gap in r²SCAN+rVV10 is typically 20 to 30% too narrow, by our tests.", "With spin–orbit coupling a gap in r²SCAN+rVV10 is usually too narrow, so it needn't be nearer the real one than the gap without."], "caution": "Some of these results are doubtful; see the notes after them.", "values": {"conductivity_W_per_m_K": null}, "structure": {"cell": {"a": 4.571, "c": 12.894}, "sites": [["Mg", "1a", 0, 0, 0], ["Mg", "2f", 0.5, 0.5, 0.2484], ["Cd", "1d", 0, 0, 0.5], ["Te", "2g", 0, 0.5, 0.1243], ["Te", "2g", 0, 0.5, 0.6285]], "relaxed_in": "r²SCAN+rVV10", "starting_structure": "a calculated one, made by putting other elements into a structure from the Materials Project or the Crystallography Open Database and relaxing it with the learned potential PET-OMat"}, "ground_state": {"method": "r²SCAN+rVV10", "program": "dft", "energy_above_hull_meV_per_atom": 2, "magnetic_order": "none"}, "notes_on_the_results": {"notes": ["The conductivity isn't settled, since in displacements as large as thermal motion's at 600 K the cubic forces are 33.1% of the harmonic ones, and we trust force constants of the lattice at rest only up to 30%. Its phonons' widths are on average 3.4% of their frequencies. The fitted force constants give no imaginary phonon.", "The solution itself came to 2.54 W/(m K), as a mean over directions. That and the figures below may be far off, and count as no values. In our tests, crystals that were too anharmonic mostly came out at 0.4 to 0.9 times their measured conductivities, but CuI at 4 times. The force constants were fitted to the forces in 140 randomly displaced supercells, with Born charges found by perturbation theory with r²SCAN.", "By direction, the solution came to 2.76 W/(m K) in the plane of a and b, and 2.08 along c.", "The heat capacity is 1.21 MJ/(m³ K). In displacements as large as classical thermal motion's, the cubic forces are 33% of the harmonic ones. The strongest bonds set that figure, which says little of a loosely held atom. Over all the modes, most of which carry little heat, the phonons' widths are on average 3.4% of their frequencies, and would be 1.4% without four-phonon scattering. Four-phonon collisions make 31% of the scattering of those that carry the heat.", "Half of the heat is carried by phonons below 26 cm⁻¹, and nine tenths below 70, in a spectrum that reaches 288 and whose widest gap runs from 157 to 231. Half is carried by free paths of over 56 nm, in modes that hold 0.78% of the heat capacity. Half is carried by phonons that are faster than 1.8 km/s, and half by those that live longer than 31 ps. These medians follow whichever modes still carry the heat, so more scattering can raise them.", "By frequency, in steps of 10 cm⁻¹ from zero, the shares of the heat are 6, 30, 21, 10, 7, 9, 7, 3 and 2%, with 5% above 90. By branch, counted from the lowest at each wavevector, the first 6 carry 21, 26, 18, 6, 5 and 3%, and the other 18 together 21%.", "These are the 8 modes with the largest shares of the heat on this mesh of 1,445 wavevectors, each with its number of equivalent wavevectors, its frequency, speed and lifetime, and their joint share: branch 3 at q = (1/17, 0, 0), ×4, 16 cm⁻¹, 3.7 km/s, 160 ps, 6.4%; branch 2 at q = (1/17, 0, 0), ×4, 9 cm⁻¹, 2.1 km/s, 280 ps, 3.8%; branch 3 at q = (1/17, 0, 1/5), ×8, 26 cm⁻¹, 3.5 km/s, 34 ps, 2.5%; branch 1 at q = (1/17, 0, 1/5), ×8, 11 cm⁻¹, 1.8 km/s, 130 ps, 2.4%; branch 2 at q = (1/17, 0, 1/5), ×8, 12 cm⁻¹, 1.8 km/s, 120 ps, 2.3%; branch 2 at q = (2/17, 1/17, 1/5), ×16, 20 cm⁻¹, 2.2 km/s, 53 ps, 2.2%; branch 2 at q = (0, 0, 1/5), ×2, 11 cm⁻¹, 2.0 km/s, 280 ps, 2.0%; branch 1 at q = (0, 0, 1/5), ×2, 11 cm⁻¹, 2.0 km/s, 280 ps, 2.0%. The modes nearest Γ also stand for the longer waves that the mesh misses, so their shares, and those of the lowest frequencies, depend on the mesh. The four-phonon rates are sampled at random, so the lifetime and share of a mode that is scattered mostly that way can be far off.", "It would be 51% higher without four-phonon scattering, 1% higher with one isotope of each element, and 1% lower by relaxation times, which treat every collision as resisting the flow. Tunnelling between modes gives 4% of it, or 0.09 W/(m K), which is left out of the shares of the heat above. Tunnelling isn't calculated again for any figure in grains, with one isotope or without four-phonon scattering. Our own correction for the longest sound waves, which phono3py's mesh samples poorly, gives 12% of the conductivity. In grains of 100 nm, whose walls scatter every phonon, it is 1.53 W/(m K), or 60% as much.", "A separate calculation of its harmonic spectrum, by frozen waves, found no imaginary mode at its own wavevectors."]}, "run_times": {"this_property": ["Drawing of randomly displaced supercells: 1 s on 4 vCPUs (Intel Xeon).", "r²SCAN+rVV10 single point, 144 runs: from 8 s (24 atoms, 12 k-points) to 28 s (40 atoms, 8 k-points) on 16 vCPUs, summing to 30 min.", "r²SCAN DFPT permittivity and Born charges with their ground state (8 atoms, 72 k-points, 72-point k-mesh for the density and further k-points of its own for the field's response): 69 s on 4 vCPUs (AMD EPYC 9R45).", "phono3py and FourPhonon, phonon Boltzmann transport with three-phonon scattering and randomly sampled four-phonon processes, after a fit of force constants to given forces (8 atoms, 1,445 three-phonon q-points): 3.2 min on 16 vCPUs (AMD EPYC).", "Together these used 9.0 vCPU-hours."]}}